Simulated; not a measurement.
{"formula": "Ba4TeSe2S", "space_group": "Imma", "property": "surface energy and band edges", "of": {"face": "(0 1 3)", "terminations": ["half a plane of Ba, with Se3S at 1.03 Å beneath it as cut", "half a plane of Ba, with Te2SeS at 1.01 Å beneath it as cut"]}, "method": {"name": "r²SCAN+rVV10 on a slab, with HSE06 for the band edges that are marked so", "program": "dft", "known_error": "In our tests on ten faces, ionisation energies were on average 0.4 eV off in HSE06 and 0.8 in r²SCAN, and up to 1.1 and 1.7 too low (MgO), and seven faces' affinities 0.3 and 0.4 eV off on average, and up to 0.9 and 1.2; the surface energy is untested."}, "notes": ["The band edges are the crystal's own, and leave out the face's states in the gap, which either side may hold.", "The cut leaves half of one plane on each side, and a face that ends in a whole plane can have very different values.", "The cut breaks 6.1 Ba–Se (3.27 to 3.37 Å), 4.1 Ba–S (3.29 to 3.30 Å) and 3.4 Ba–Te (3.40 Å) bonds per nm², for the two new faces together.", "The slab's two sides differ, so its energy and stress are their means, and any pair of numbers is in the order of the terminations.", "The slab is bare and stoichiometric. A learned potential (PET-OMat) chose its cut and starting positions, from which r²SCAN+rVV10 relaxed it, with its middle held. A reconstruction may have been missed.", "The remaining notes are on the crystal's structure and ground state.", "The gap in r²SCAN+rVV10 is typically 20 to 30% too narrow, by our tests.", "With spin–orbit coupling a gap in r²SCAN+rVV10 is usually too narrow, so it needn't be nearer the real one than the gap without."], "values": {"mean_surface_energy_J_per_m2": 0.69, "ionisation_energy_eV": [3.77, 4.01], "electron_affinity_eV": [1.66, 1.9], "ionisation_energy_hse06_eV": [4.01, 4.25], "electron_affinity_hse06_eV": [1.44, 1.68], "filled_surface_states_above_valence_top_eV": 0.33, "mean_tensile_surface_stress_averaged_over_directions_N_per_m": 0.0, "outer_atoms_move_out_from_slab_middle_A": [{"Ba": -0.27}, {"Ba": -0.24}]}, "structure": {"cell": {"a": 9.42, "b": 9.427, "c": 13.33}, "sites": [["Ba", "8h", 0, 0.01, 0.747], ["Ba", "8i", 0.2448, 0.25, 0.5047], ["Te", "4c", 0.25, 0.25, 0.25], ["Se", "4a", 0, 0, 0], ["Se", "4d", 0.25, 0.25, 0.75], ["S", "4b", 0, 0, 0.5]], "relaxed_in": "r²SCAN+rVV10", "starting_structure": "a calculated one from the Alexandria database", "slab": {"atoms": 80, "thickness_A": 20.1, "surface_cell": {"a": 9.42, "b": 16.33, "gamma": 73.2}}}, "ground_state": {"method": "r²SCAN+rVV10", "program": "dft", "energy_above_hull_meV_per_atom": 32, "magnetic_order": "none"}, "notes_on_the_results": {"notes": ["The values leave out spin–orbit coupling, which takes the crystal's gap from 2.11 to 1.93 eV, and can move both band edges.", "Another cut of this face gives 0.69 J/m², as the mean of its two sides."]}, "run_times": {"this_property": ["The learned potential PET-OMat, first guess at the structure, which DFT may not use (16 atoms): 8 s on 4 vCPUs (Intel Xeon).", "The learned potential PET-OMat, screening and relaxations of candidate slabs, 3 runs (at most 128 atoms): from 33 s (1 face) to 2.4 min (12 faces) on 16 vCPUs (Intel Xeon), summing to 4.0 min.", "r²SCAN+rVV10 relaxation in a fixed cell, 8 runs (cell with vacuum): from 19 s (32 atoms, 4 k-points, 4 steps) to 67 s (80 atoms, 2 k-points, 6 steps) on 16 vCPUs (AMD EPYC), summing to 6.0 min.", "r²SCAN+rVV10 single point, 14 runs (cell with vacuum): from 14 s (32 atoms, 4 k-points) to 2.1 min (80 atoms, 6 k-points) on 16 vCPUs, summing to 11 min.", "r²SCAN+rVV10 single point, 4 runs: from 21 s (16 atoms, 36 k-points) to 40 s (32 atoms, 4 k-points, cell with vacuum) on 4 vCPUs (AMD EPYC), summing to 2.0 min.", "r²SCAN+rVV10 single point with band energies, 4 runs (cell with vacuum): from 54 s (48 atoms, 9 k-points, bands at 12 k-points) to 6.6 min (80 atoms, 6 k-points, bands at 14 k-points) on 16 vCPUs (AMD EPYC), summing to 14 min.", "r²SCAN+rVV10 single point with band energies (16 atoms, 16 k-points, bands at 1 k-point): 14 s on 4 vCPUs (AMD EPYC).", "HSE06 single point, 5 runs: from 19 s (16 atoms, 16 k-points) to 2.2 min (48 atoms, 2 k-points, cell with vacuum) on 16 vCPUs, summing to 6.8 min.", "Together these used 11 vCPU-hours.", "These runs were for 4 cuts of its faces together."]}}